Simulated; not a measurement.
{"material": "amorphous Ga₁₉Te₈₁", "family": "infrared chalcogenide glasses", "design": {"base": "Te", "second": "Ga", "second_percent": 19, "third": null, "third_percent": 0, "fourth": null, "fourth_percent": 0}, "nominal_atomic_percent": {"Ga": 19.0, "Te": 81.0}, "method": "One cell of this glass, which learned potentials quenched from the melt and DFT then relaxed. One cell's values scatter about the glass's. The melts were cooled under a load, which was chosen to bring six trial glasses near their measured densities. So fast a quench leaves more disorder than a real glass has, and the composition may really crystallise or unmix. VASP then calculated the cells in r²SCAN+rVV10 at one k-point, without spin. A cell counts as relaxed if no force is over 0.15 eV/Å. A learned potential proposes how the ions follow a strain or a field, and directions in which it slides are pinned. That can leave one cell's modulus a fifth too high. The moduli are Voigt's averages, an upper bound. Neighbours are counted within 0.4 Å of the sum of their covalent radii but not across four-membered rings, and their means are over the atoms. The mean bond length averages each kind of bond's median. The formation energy is from the elements' crystals and molecules, whose runs had their own cutoff and k-meshes, with no correction. The electrons' responses are plain r²SCAN's. The spectrum is of independent electrons on a finer mesh, with the empty bands raised by HSE06's shift. Tauc's line is fitted where α is 100,000 to 400,000 per cm. The index is at 1550 nm, from that spectrum alone. The index leaves out the defects' absorption, below the Tauc gap or under 0.25 eV in r²SCAN. A nearly gapless cell's index can be a fifth from the others'.", "check_against_measurements": {"summary": "Against measurements on chalcogenide films and glasses, this method's mean error, and its root-mean-square error in a change, were: density 3% low and 4% (32 cases, and 1 with no value); Young's modulus 14% low and 20% (32 cases); index 7% high and 11% (18 cases); dielectric constant κ 4% high and 24% (8 cases, and 2 with no value); Tauc gap 22% low and 29% (27 cases). Over amorphous materials of all sorts, they were 1% high and 2% for 50 bond lengths, and 1% high and 13% for 53 coordination numbers. Between like materials the Tauc gap did no better than predicting no change. There were too few cases to judge dielectric constant κ. No formation energy or thermal conductivity was compared.", "properties": {"density": {"bar": "met", "least_change_taken_as_resolved": "10%"}, "Young's modulus": {"bar": "missed, with an error in a change of 20%, against a bar of 13% and 44% for predicting no change", "least_change_taken_as_resolved": "22%"}, "refractive index": {"bar": "missed, with an error in a change of 11%, against a bar of 3.5% and 22% for predicting no change", "least_change_taken_as_resolved": "13%"}, "mean bond length": {"bar": "missed, with an error in a change of 2.7% among films, against a bar of 2% and 22% for predicting no change", "least_change_taken_as_resolved": "4%"}, "mean coordination number": {"bar": "missed, with an error in a change of 13% (15% among films), against a bar of 10% and 69% for predicting no change", "least_change_taken_as_resolved": "17%"}}, "failed": {"Tauc gap, between like materials": "an error in a change of 29%, against a bar of 9% and 24% for predicting no change"}}, "atoms_in_the_cell": {"Ga": 20, "Te": 83}, "density_g_per_cm3": 5.53, "youngs_modulus_gpa": 18.316, "mean_coordination": 2.757, "mean_bond_length_angstrom": 2.743, "formation_energy_ev_per_atom": -0.081, "bulk_modulus_gpa": 17.513, "shear_modulus_gpa": 6.908, "failures": [], "structure_from_the_learned_potential": {"cubic_cell_side_angstrom": 15.281, "positions_angstrom": {"Ga": [[3.176, 4.389, 8.178], [12.097, 10.868, 14.029], [4.654, 10.117, 13.586], [14.47, 7.468, 14.414], [7.895, 9.161, 3.893], [8.766, 5.304, 11.893], [11.589, 7.708, 11.812], [9.031, 15.114, 3.587], [14.784, 2.203, 8.941], [0.954, 0.082, 0.941], [5.072, 1.472, 6.379], [10.477, 6.184, 3.55], [2.558, 13.408, 13.391], [10.433, 11.436, 1.826], [0.828, 4.273, 1.257], [5.133, 12.676, 11.036], [13.5, 8.764, 5.166], [10.335, 4.255, 15.046], [1.153, 10.618, 5.136], [3.633, 6.907, 13.576]], "Te": [[1.79, 6.518, 8.696], [6.093, 11.315, 7.5], [12.413, 3.878, 13.497], [3.846, 0.739, 8.702], [2.034, 11.963, 3.021], [7.195, 0.942, 11.077], [1.9, 13.591, 7.011], [2.361, 4.078, 3.337], [11.896, 12.161, 9.503], [0.745, 7.95, 5.024], [0.919, 8.481, 2.09], [6.214, 10.41, 11.557], [7.553, 0.709, 6.662], [0.196, 5.862, 12.605], [4.561, 13.178, 4.161], [2.546, 12.473, 11.017], [4.526, 7.851, 2.885], [10.537, 2.235, 8.338], [6.036, 14.382, 13.085], [11.372, 15.008, 4.826], [6.826, 8.714, 6.334], [8.13, 2.267, 3.354], [4.278, 7.769, 5.665], [10.316, 10.358, 4.325], [13.902, 11.432, 5.476], [5.012, 6.045, 11.459], [14.372, 6.338, 1.633], [2.602, 10.941, 7.264], [0.13, 13.861, 9.138], [15.108, 1.974, 4.711], [13.626, 15.239, 12.334], [4.336, 12.297, 14.975], [13.48, 0.194, 7.936], [4.306, 3.334, 10.256], [7.169, 3.315, 12.635], [10.282, 12.745, 7.196], [0.256, 13.594, 14.434], [7.913, 3.324, 8.464], [11.947, 8.389, 3.027], [3.502, 0.819, 0.843], [3.62, 0.639, 13.321], [12.26, 8.128, 7.365], [13.863, 4.576, 8.296], [4.62, 5.149, 2.17], [11.149, 15.186, 0.364], [9.364, 8.876, 11.312], [9.231, 1.763, 14.493], [13.128, 1.09, 2.895], [9.976, 13.627, 11.102], [13.972, 10.271, 8.126], [0.013, 2.002, 11.518], [0.058, 14.214, 3.17], [4.015, 7.94, 9.653], [11.377, 5.095, 11.226], [11.008, 2.643, 5.657], [8.641, 10.895, 8.481], [8.481, 6.735, 9.743], [5.395, 8.078, 15.043], [11.55, 4.324, 2.081], [13.767, 11.254, 11.997], [8.834, 9.797, 0.464], [14.592, 4.597, 5.604], [6.851, 10.897, 2.186], [8.548, 6.001, 14.405], [7.492, 13.631, 5.088], [8.028, 6.71, 2.99], [11.912, 8.159, 14.392], [14.724, 2.216, 0.394], [7.761, 5.003, 6.153], [9.009, 13.696, 1.353], [2.187, 4.768, 14.232], [4.792, 4.084, 6.076], [10.646, 5.583, 6.124], [13.914, 8.669, 10.959], [11.042, 0.907, 11.585], [9.663, 11.754, 13.401], [0.658, 9.67, 14.662], [12.872, 11.813, 1.047], [1.707, 2.31, 7.459], [3.783, 0.553, 4.226], [2.378, 9.016, 12.517], [6.139, 13.913, 9.028], [7.013, 1.76, 0.921]]}}, "structure_relaxed_by_dft": {"cubic_cell_side_angstrom": 15.325, "positions_angstrom": {"Ga": [[3.346, 4.592, 8.118], [12.057, 10.817, 14.041], [4.573, 10.158, 13.618], [14.452, 7.534, 14.494], [7.957, 9.108, 3.941], [8.701, 5.222, 11.832], [11.527, 7.69, 11.758], [9.237, 15.026, 3.722], [14.913, 2.41, 9.022], [0.864, 0.149, 0.828], [5.127, 1.501, 6.42], [10.557, 6.142, 3.538], [2.483, 13.381, 13.422], [10.489, 11.374, 1.836], [0.757, 4.311, 1.283], [5.048, 12.662, 10.991], [13.614, 8.75, 5.194], [10.263, 4.15, 14.989], [1.154, 10.782, 5.162], [3.613, 6.97, 13.632]], "Te": [[2.003, 6.752, 8.677], [6.154, 11.243, 7.448], [12.325, 3.771, 13.379], [3.75, 0.943, 8.693], [2.056, 12.139, 3.072], [7.082, 0.837, 11.014], [1.64, 13.782, 7.157], [2.375, 4.065, 3.294], [11.864, 12.25, 9.55], [0.845, 8.091, 5.076], [0.951, 8.409, 2.13], [6.218, 10.466, 11.639], [7.581, 0.663, 6.865], [0.112, 5.908, 12.716], [4.614, 13.205, 4.178], [2.445, 12.425, 11.038], [4.553, 7.907, 2.881], [10.739, 2.003, 8.448], [5.973, 14.369, 13.041], [11.624, 14.917, 4.879], [7.014, 8.537, 6.395], [8.533, 2.222, 3.529], [4.386, 7.835, 5.668], [10.368, 10.3, 4.328], [13.901, 11.415, 5.485], [5.099, 6.135, 11.558], [14.344, 6.359, 1.655], [2.499, 11.19, 7.357], [0.13, 14.094, 9.48], [15.025, 2.175, 4.681], [13.683, 0.07, 12.362], [4.292, 12.349, 15.018], [13.618, 0.371, 8.036], [4.389, 3.485, 10.222], [7.197, 3.157, 12.651], [10.17, 13.033, 7.319], [0.158, 13.617, 14.443], [8.091, 3.279, 8.406], [12.04, 8.377, 3.066], [3.399, 0.921, 0.665], [3.576, 0.586, 13.232], [12.254, 8.146, 7.336], [13.823, 4.702, 8.37], [4.588, 5.204, 2.093], [11.233, 15.053, 0.312], [9.253, 8.787, 11.272], [9.121, 1.605, 14.65], [13.126, 1.132, 2.814], [9.996, 13.662, 11.186], [13.95, 10.285, 8.182], [0.063, 2.125, 11.61], [15.324, 14.41, 3.115], [4.142, 8.13, 9.838], [11.331, 5.066, 11.145], [11.19, 2.486, 5.765], [8.739, 10.89, 8.355], [8.4, 6.658, 9.677], [5.405, 8.138, 15.074], [11.585, 4.366, 1.928], [13.777, 11.217, 12.048], [8.85, 9.769, 0.495], [14.89, 4.767, 5.802], [6.923, 10.86, 2.225], [8.476, 5.903, 14.352], [7.565, 13.644, 5.184], [8.082, 6.653, 3.029], [11.861, 8.124, 14.353], [14.669, 2.299, 0.319], [7.911, 4.988, 6.13], [9.112, 13.655, 1.443], [2.126, 4.87, 14.332], [4.939, 4.127, 6.006], [10.822, 5.498, 6.11], [13.86, 8.683, 10.88], [11.005, 0.952, 11.788], [9.639, 11.778, 13.421], [0.675, 9.656, 14.792], [12.911, 11.728, 1.019], [1.758, 2.531, 7.407], [4.038, 0.583, 4.163], [2.308, 9.023, 12.538], [5.976, 13.764, 8.859], [7.057, 1.654, 1.257]]}}, "run_times": ["melt and quench on a learned NEP in LAMMPS, and an anneal on PET-MAD-S 1.6, 6 runs (97 to 104 atoms): 1,114 to 1,553 s each on 4 vCPUs (AMD EPYC).", "r²SCAN+rVV10 relaxation in VASP, 6 runs (97 to 104 atoms): 918 to 3,360 s each on 16 vCPUs (AMD EPYC).", "r²SCAN response to a field in VASP, 2 runs (97 to 104 atoms): 3,620 to 4,247 s each on 16 vCPUs (AMD EPYC).", "r²SCAN+rVV10 force constants in VASP, 2 runs (97 to 104 atoms): 555 to 840 s each on 16 vCPUs (AMD EPYC, Intel Xeon).", "r²SCAN+rVV10 elastic constants in VASP, 6 runs (97 to 104 atoms): 941 to 2,301 s each on 16 vCPUs (AMD EPYC, Intel Xeon).", "HSE06 levels in VASP, 4 runs (97 to 104 atoms): 182 to 255 s each on 16 vCPUs (AMD EPYC).", "r²SCAN optical spectrum in VASP, 4 runs (97 to 104 atoms): 467 to 827 s each on 16 vCPUs (AMD EPYC, Intel Xeon).", "r²SCAN response to a field in VASP, with no result, 2 runs: 132 to 213 s each on 16 vCPUs (AMD EPYC)."]}